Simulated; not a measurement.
{"formula": "C16H21NOTi", "space_group": "P-1", "property": "spin–orbit splittings at the band edges", "method": {"name": "r²SCAN with spin–orbit coupling", "program": "dft", "known_error": "In our tests on 11 semiconductors with no atom heavier than tellurium, r²SCAN's split-off energies were typically 5% under the measured ones (in Carrier and Wei, arXiv:cond-mat/0403409), while its gaps are usually too narrow, and its spin splittings have had only one test against measurement (Sakano et al., arXiv:1205.3005)."}, "notes": ["The bands, and so the gap, were made self-consistent with spin–orbit coupling, with no atom moved.", "The crystal has an inversion, which with time reversal keeps every level twofold, so no band's spins are split.", "Coordinates of k are in the reciprocal axes of the conventional cell.", "The remaining notes are on the crystal's structure and ground state.", "In a crystal of molecules, the gap in r²SCAN+rVV10 was typically 35 to 45% narrower than by G₀W₀ in our tests."], "values": {"r²SCAN_gap_without_the_coupling_eV": 2.61, "r²SCAN_gap_with_the_coupling_eV": 2.61, "valence_top_at": "zone-boundary point k = (0.5, −0.5, 0.5)", "conduction_bottom_at": "near k = (0.25, −0.33, 0.58)", "valence_spin_splitting_meV": 0, "valence_spin_splitting_coefficient_α_eV_Å": 0, "conduction_spin_splitting_meV": 0, "conduction_spin_splitting_coefficient_α_eV_Å": 0}, "structure": {"cell": {"a": 8.8, "b": 8.897, "c": 10.054, "alpha": 112.43, "beta": 91.08, "gamma": 104.85}, "sites": [["N", "2i", 0.0136, 0.0223, 0.2794], ["H", "2i", 0.0217, 0.7061, 0.4807], ["H", "2i", 0.0166, 0.5214, 0.8197], ["H", "2i", 0.0972, 0.1641, 0.0281], ["H", "2i", 0.1544, 0.6516, 0.5772], ["H", "2i", 0.1353, 0.8763, 0.8071], ["H", "2i", 0.2112, 0.8477, 0.5584], ["H", "2i", 0.2399, 0.6055, 0.1227], ["H", "2i", 0.2222, 0.6282, 0.3062], ["H", "2i", 0.2348, 0.3903, 0.4939], ["H", "2i", 0.1948, 0.8181, -0.0052], ["H", "2i", 0.3098, 0.6093, 0.847], ["H", "2i", 0.3141, 0.0972, 0.7546], ["H", "2i", 0.3798, 0.0218, 0.4647], ["H", "2i", 0.3485, -0.0203, -0.0262], ["H", "2i", 0.3769, 0.775, 0.2703], ["H", "2i", 0.4134, 0.2883, 0.0783], ["H", "2i", 0.39, 0.8695, 0.0778], ["H", "2i", 0.4553, 0.2423, 0.509], ["H", "2i", 0.4575, 0.398, 0.8156], ["H", "2i", 0.4994, 0.4281, 0.366], ["H", "2i", 0.5175, 0.0963, 0.3608], ["Ti", "2i", 0.2416, 0.0769, 0.2509], ["C", "2i", 0.0024, 0.2602, 0.7698], ["C", "2i", 0.046, 0.8369, 0.7136], ["C", "2i", 0.0809, 0.4285, 0.8045], ["C", "2i", 0.0828, 0.1366, 0.7504], ["C", "2i", 0.1077, 0.2745, 0.2688], ["C", "2i", 0.1124, 0.7558, 0.5742], ["C", "2i", 0.1674, 0.2367, 0.1335], ["C", "2i", 0.2395, 0.3572, 0.3791], ["C", "2i", 0.2551, 0.6955, 0.2357], ["C", "2i", 0.247, 0.4774, 0.8196], ["C", "2i", 0.2487, 0.1889, 0.7678], ["C", "2i", 0.3018, 0.9237, 0.0492], ["C", "2i", 0.3345, 0.299, 0.1602], ["C", "2i", 0.3291, 0.3584, 0.8021], ["C", "2i", 0.3793, 0.3725, 0.3115], ["C", "2i", 0.4154, 0.1176, 0.4197], ["O", "2i", 0.1599, 0.8088, 0.2508]], "relaxed_in": "r²SCAN+rVV10", "starting_structure": "a measured one from the Crystallography Open Database"}, "ground_state": {"method": "r²SCAN+rVV10", "program": "dft", "energy_above_hull_meV_per_atom": 235, "magnetic_order": "none"}, "notes_on_the_results": {"notes": ["Without the coupling, neither edge is a threefold level that lies clear of the other bands, so no split-off energy is given.", "The remaining notes are on the crystal's structure and ground state.", "Its volume ends 6% smaller than in the measured structure from which it began. The calculation leaves out thermal and zero-point expansion."]}, "run_times": {"this_property": ["r²SCAN single point, 2 runs (80 atoms): 12 s (18 k-points) and 34 s (72 k-points) on 16 vCPUs (Intel Xeon).", "r²SCAN single point with band energies, 3 runs (80 atoms, 18 k-points): from 26 s (bands at 30 k-points) to 50 s (bands at 70 k-points) on 16 vCPUs (Intel Xeon), summing to 2.0 min.", "r²SCAN+SOC single point with band energies (80 atoms, 18 k-points, with a search for the band edges over many further k-points): 67 s on 16 vCPUs (Intel Xeon).", "Together these used 62 vCPU-minutes."]}}